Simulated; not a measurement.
{"formula": "LaLuO3", "space_group": "R-3", "property": "band gap under pressure", "method": {"name": "r²SCAN, from cells of slightly less and more volume with the shape and atoms relaxed, at 0 K", "program": "dft", "known_error": "In our tests of r²SCAN on nine mostly stiff crystals without moments, the gap's dE/d ln V was on average 1.0 eV from the measured one and its dE/dP 7 meV per GPa, though a soft crystal's error per GPa can be many times that."}, "notes": ["The remaining notes are on the crystal's structure and ground state.", "The gap in r²SCAN is typically 20 to 30% too narrow, by our tests."], "caution": "Some of these results are doubtful; see the notes after them.", "structure": {"cell": {"a": 5.89, "c": 15.474}, "sites": [["La", "6c", 0, 0, 0.1321], ["Lu", "6c", 0, 0, 0.3516], ["O", "18f", 0.0273, 0.3038, 0.2538]], "relaxed_in": "r²SCAN", "starting_structure": "a calculated one from the Open Quantum Materials Database"}, "values": {"gap_slope_with_pressure_meV_per_GPa": 0.0, "gap_slope_with_log_volume_eV": 0.0, "least_direct_gap_slope_with_log_volume_eV": null, "hydrostatic_bulk_modulus_GPa": 126}, "ground_state": {"method": "r²SCAN", "program": "dft", "energy_above_hull_meV_per_atom": 74, "band_gap_eV": 4.31, "magnetic_order": "none"}, "notes_on_the_results": {"notes": ["With 2% less and more volume (steps of 0.02 in ln V), and the shape and atoms relaxed, the pressure changes by +2.59 and −2.46 GPa, which is a bulk modulus of 126 GPa. Each 1% of volume changes a by 0.21% and c by 0.59%.", "The r²SCAN gap changes by −2 meV when squeezed and by −2 meV when stretched, so dE/d ln V is 0.00 eV and dE/dP is 0.0 meV per GPa. The two sides differ, so that slope is rough.", "The least direct gap changes by −9 meV when squeezed and by −5 meV when stretched. Those make no single slope. The squeezed side alone gives a dE/d ln V of 0.43 eV and the stretched side −0.24, and neither counts as a result.", "A slope of under 1 eV in the volume is within the method's error, so even its sign is unsure.", "The remaining notes are on the crystal's structure and ground state.", "The crystal lies 74 meV per atom above another structure of this formula, one from the Materials Project in space group Pnma."]}, "run_times": {"this_property": ["r²SCAN relaxation in a fixed cell, 5 runs (10 atoms, 320 k-points): from 15 s (2 steps) to 26 s (4 steps) on 16 vCPUs (Intel Xeon), summing to 90 s.", "r²SCAN single point with band energies, 3 runs (10 atoms, 4×4×4 k-mesh, bands at 44 k-points): 14 to 15 s each on 4 vCPUs (Intel Xeon), summing to 44 s.", "Together these used 27 vCPU-minutes."]}}